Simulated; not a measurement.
{"formula": "C4H6HgN8S2", "space_group": "P2_1/c", "property": "refractive index and optical absorption", "method": {"name": "r²SCAN+rVV10 by independent particles, moved to HSE06's gap, without excitons, local fields, phonons or spin–orbit coupling", "program": "dft", "known_error": "In our tests on three crystals of molecules or rare-gas atoms the refractive index was 6 to 9% too high, partly because their relaxed cells are denser than the measured ones."}, "notes": ["Local fields, which are strong in a molecule or a molecular ion, would lower the index most along its bonds, and can halve the birefringence. If p, d or f levels of Hg form a band edge, spin–orbit coupling mixes them, which can brighten a weak or forbidden transition, though not one that parity forbids, and can shrink the spread between polarisations.", "The onsets rest on HSE06's gap, which is too narrow in such crystals, and leave out excitons, which lower a real edge and so take back much of that error, or reverse it. In our two tests, that gap lay 0.3 and 0.4 eV above the measured edge of absorption.", "The remaining notes are on the crystal's structure and ground state.", "In a crystal of molecules, the gap in r²SCAN+rVV10 was typically 35 to 45% narrower than by G₀W₀ in our tests."], "structure": {"cell": {"a": 11.7, "b": 5.46, "c": 7.601, "beta": 94.17}, "sites": [["Hg", "2a", 0, 0, 0], ["C", "4e", 0.2049, 0.0131, 0.3188], ["C", "4e", 0.3964, 0.1981, 0.258], ["N", "4e", 0.175, 0.6864, 0.9053], ["N", "4e", 0.2729, 0.7105, 0.4725], ["N", "4e", 0.3202, 0.029, 0.3378], ["N", "4e", 0.361, 0.6624, 0.9335], ["H", "4e", 0.3602, 0.1186, 0.7601], ["H", "4e", 0.4061, 0.1418, 0.1222], ["H", "4e", 0.4787, 0.3076, 0.8345], ["S", "4e", 0.1201, 0.2322, 0.2103]], "relaxed_in": "r²SCAN+rVV10", "starting_structure": "a measured one from the Crystallography Open Database"}, "values": {"refractive_index_at_long_wavelengths": 1.92, "electronic_permittivity": 3.7, "refractive_index_at_589_nm": 1.98, "refractive_index_at_589_nm_by_polarisation": {"at 30° from c": 1.86, "along b": 1.94, "at 34° from a": 2.14}, "birefringence_at_long_wavelengths": 0.248, "birefringence_at_589_nm": 0.283, "abbe_number": 21, "onset_of_direct_absorption_at_1_per_μm_eV": 3.79, "onset_above_band_gap_eV": 0.06, "onset_of_direct_absorption_at_10_per_μm_eV": 4.02, "direct_absorption_at_589_nm_per_μm": 0, "efficiency_of_an_ideal_solar_cell_0.5_μm_thick_by_direct_absorption_percent": 0.3}, "ground_state": {"method": "r²SCAN+rVV10", "program": "dft", "energy_above_hull_meV_per_atom": 309, "magnetic_order": "none"}, "notes_on_the_results": {"notes": ["Every transition is moved up by 0.79 eV, which makes the least direct gap 3.74 eV, as in HSE06. That is also its band gap, to within 0.02 eV.", "The transition across r²SCAN+rVV10's least direct gap, at Γ, is forbidden or nearly so: its Kane energy 2|p|²/m is under 0.01 eV. The first transition at that point whose mean Kane energy is 1 eV or more lies 1.39 eV higher.", "Some polarisation reaches 1 per μm at 3.76 eV, and at 4.01 eV all of them do, a spread of 0.25 eV. The first polarisation lies at 24° from c and the last at 18° from a, 88° apart.", "Up to 11 eV, the mean ε₂, smoothed by 0.1 eV, has peaks of 1.1 at 4.1 eV, 7.4 at 5.2 eV, 2.5 at 6.0 eV and 4.9 at 7.3 eV.", "The remaining notes are on the crystal's structure and ground state.", "Its volume ends 5% smaller than in the measured structure from which it began. The calculation leaves out thermal and zero-point expansion."]}, "run_times": {"this_property": ["HSE06 single point with band energies (42 atoms, 30 k-points, bands at 7 k-points): 43 s on 32 vCPUs (Intel Xeon).", "r²SCAN+rVV10 single point with independent-particle optics (42 atoms, 36 k-points, 18-point k-mesh for the optics, 205 bands, k·p interpolation between the k-points): 47 s on 16 vCPUs (Intel Xeon).", "r²SCAN+rVV10 single point with independent-particle optics (42 atoms, 36 k-points, 1 k-point for the optics, 62 empty bands): 29 s on 16 vCPUs (Intel Xeon).", "Together these used 43 vCPU-minutes."]}}